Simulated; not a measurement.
{"formula": "AcCrGeO6", "space_group": "P-31c", "property": "magnetic ground state among collinear orders", "method": {"name": "r²SCAN+U (U = 1 eV on Cr)", "program": "dft", "known_error": "On oxides and halides with a U in our tests, it told rightly whether a magnet has a net moment or is an antiferromagnet in 158 of 184, missed measured ordered moments by 0.3 μB on average, and gave an order to 10 of 11 that really have none."}, "notes": ["The moments are spins alone, and a site's is that within a sphere whose radius is about 0.4 of its atom's shortest bond.", "The values with spin–orbit coupling rest on a further run, with no atom moved and the spins started along c. All the others leave it out."], "caution": "Some of these results are doubtful; see the notes after them.", "structure": {"cell": {"a": 5.006, "c": 10.626}, "sites": [["Cr", "2c", "1/3", "2/3", 0.25], ["Ac", "2b", 0, 0, 0], ["Ge", "2d", "2/3", "1/3", 0.25], ["O", "12i", 0.0031, 0.399, 0.1491]], "relaxed_in": "r²SCAN+U (U = 1 eV on Cr)", "starting_structure": "a calculated one from the Alexandria database"}, "values": {"magnetic_order": "ferromagnetic", "kind_of_order_is_decided_in_this_method": false, "net_moment_μB_per_formula_unit": 1.0, "magnetisation_T": 0.1, "site_moments_μB": {"Cr": 1.03, "O": -0.04}, "with_spin_orbit": {"sizes_of_spin_moments_μB": {"Cr": 1.03}, "net_spin_moment_μB_per_formula_unit": 1.0}, "without_it_on_the_same_k_points": {"sizes_of_spin_moments_μB": {"Cr": 1.03}, "net_spin_moment_μB_per_formula_unit": 1.0}, "list_of_orders": [{"order": "parallel spins", "energy_meV_per_magnetic_atom": 0}, {"order": "spins opposed in none of the Cr–Cr pairs at 5.01 Å and half at 6.05 Å", "energy_meV_per_magnetic_atom": 0.9}, {"order": "spins opposed in 2/3 of the Cr–Cr pairs at 5.01 Å and 1/3 at 6.05 Å", "energy_meV_per_magnetic_atom": 1.6}, {"order": "spins opposed in 2/3 of the Cr–Cr pairs at 5.01 Å and half at 6.05 Å", "energy_meV_per_magnetic_atom": 1.7}]}, "ground_state": {"method": "r²SCAN+U", "program": "dft", "energy_above_hull_meV_per_atom": 83}, "notes_on_the_results": {"notes": ["By their coarse meshes of k-points, the list's energies can be several meV off.", "The magnetic order is undecided, since the lowest states are too close to rank with confidence. One of them has opposed spins and no net moment, and the values are for another.", "This is the lowest state found from seven collinear starts. The list's distances and energies, per Cr, are from rougher runs with fewer k-points, on the structure relaxed from parallel spins. With the full k-points, and relaxed only where that promised a gain, the best other state lies 0.9 meV per Cr higher. The gap depends on the order: in r²SCAN+U and on the same k-points, another state, with opposed spins and no net moment, has a gap that is 0.08 eV wider. In the rougher runs, an opposed order at +1.6 meV per Cr has a gap in r²SCAN+U that is 0.19 eV wider than parallel spins'. The list leaves out further states, from +1.8 up.", "The electrons with a U may settle in several states, and this is the lowest that a search found in this cell.", "In our tests on oxides of tetravalent or pentavalent Cr, so narrow a gap in r²SCAN with a U was typically a quarter of HSE06's. So it may be several times too narrow, though the only one that we could set against measurement was too wide."]}}